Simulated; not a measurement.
{"material": "amorphous Al₀.₇Si₀.₃N₁.₁ on GaN", "family": "amorphous insulators on GaN and silicon carbide", "design": {"channel": "GaN", "host": "Al", "guest": "Si", "share": 0.3, "nitrogen": 1}, "what": "one cell of amorphous Al₀.₇Si₀.₃N₁.₁", "formula": "Al49N77Si21", "method": "Quenched from the melt with the learned potential PET-MAD, which also gave the vibrations, and relaxed with its cell in r²SCAN (our DFT code). The gap with vibrations is from one snapshot, so its difference from the gap at rest is noisy. A gap is at Γ. It passes over one filled level for every 20 anions, and up to as many empty ones that are spread over fewer than ten atoms. Our DFT code is version 0.2.0, and VASP is version 6.6.1, in our patched build r10. PET-MAD gives forces in two ways, as the gradient of its energy and by a quicker direct prediction, which needn't agree with it. This cell was quenched with the gradient, and the glasses in the method's own check against measurements with the direct forces. The optical permittivity is from r²SCAN in VASP.", "check_against_measurements": {"summary": "Barriers for holes were compared with 18 photoemission values from three groups, mostly of simple oxides on GaN. A change of insulator within one group's values was 0.63 eV off, against 1.03 eV for predicting no change, but among the metal oxides alone it was hardly better than predicting no change. Barriers for electrons failed the same check (1.6 eV off, no better than no change), and oxynitrides, the interface's own dipole and the other properties are unchecked.", "properties": {"barrier for holes": {"bar": "missed, with an error in a change of 0.63 eV, where 0.5 was allowed and predicting no change gives 1.03", "least_change_taken_as_resolved": "0.65 eV"}}, "failed": {"barrier for electrons": "an error in a change of 1.63 eV, against a bar of 0.50 and 1.60 for predicting no change"}}, "known_limit": "Against 12 measured cases on GaN and SiC, ten of this method's conduction edges were within about 0.8 eV, as often high as low. MgO's was about 3 eV too low, and that of an oxide of Al and Ti 1.5 eV too high. So a change in the barrier for electrons between insulators was no better than predicting none.", "caveats": ["By our own rule, a cell is partly crystallised if its cations' strongest Bragg peak is over half a perfect crystal's. Glassy ones have 0.15 to 0.4 of it, and some lie between.", "The hybrid's gaps of these glasses can miss those of real films by about 2 eV either way. Silica's is 9.9 eV against a measured 8.9 (Afanas'ev and Stesmans, 2000), and MgO's barriers on GaN are 2.3 eV for holes and 0.1 for electrons, against a measured 1.2 and 2.8 (Supardan and colleagues, 2019)."], "quench_ps": 13.8, "partly_crystallised": false, "density_g_cm3": 2.956, "optical_permittivity_zz": 4.175, "gap_ev": {"r2scan": 2.954, "hse06": 3.749, "dielectric_dependent_pbe0": 4.401, "dielectric_dependent_pbe0_with_vibrations": 4.213}, "cations": {"Al": {"anions_around": 4.041, "median_bond_angstrom": 1.898}, "Si": {"anions_around": 4.0, "median_bond_angstrom": 1.747}}, "largest_force_left_ev_angstrom": 0.025, "structure_from_learned_potential": {"lattice_angstrom": [[11.898, 0.0, 0.0], [0.0, 11.898, 0.0], [0.0, 0.0, 11.898]], "sites_fractional": [["N", 0.1399, 0.2465, 0.2002], ["N", 0.8618, 0.9416, 0.2855], ["Al", 0.5814, 0.4272, 0.9844], ["N", 0.0242, 0.8438, 0.6738], ["Al", 0.8996, 0.8789, 0.5883], ["N", 0.3267, 0.7846, 0.0489], ["Al", 0.0025, 0.2748, 0.3123], ["Al", 0.1788, 0.516, 0.7934], ["Al", 0.4526, 0.2728, 0.0363], ["N", 0.3279, 0.3978, 0.2944], ["Al", 0.1211, 0.8718, 0.296], ["N", 0.946, 0.2912, 0.8631], ["Al", 0.1589, 0.5933, 0.547], ["N", 0.768, 0.86, 0.6747], ["Al", 0.8574, 0.0142, 0.9848], ["Al", 0.3239, 0.9924, 0.252], ["N", 0.8264, 0.8648, 0.0513], ["N", 0.536, 0.8822, 0.6727], ["N", 0.121, 0.2345, 0.4286], ["Si", 0.0096, 0.3864, 0.768], ["N", 0.2869, 0.6233, 0.4588], ["Al", 0.8456, 0.4624, 0.1068], ["Si", 0.6553, 0.9064, 0.5938], ["N", 0.5652, 0.9177, 0.0858], ["Al", 0.1938, 0.8853, 0.0448], ["Al", 0.5727, 0.3337, 0.7708], ["N", 0.5436, 0.542, 0.889], ["Al", 0.8523, 0.6523, 0.2277], ["Al", 0.0066, 0.4449, 0.4964], ["N", 0.5596, 0.2877, 0.9167], ["Al", 0.531, 0.9119, 0.8233], ["N", 0.5411, 0.5248, 0.2776], ["Al", 0.7706, 0.257, 0.0626], ["N", 0.6953, 0.1152, 0.1965], ["N", 0.7236, 0.6713, 0.8516], ["N", 0.6874, 0.3577, 0.329], ["Al", 0.0499, 0.6933, 0.1391], ["Al", 0.5363, 0.0812, 0.6822], ["Al", 0.2815, 0.1022, 0.6267], ["N", 0.352, 0.5882, 0.1402], ["Si", 0.8318, 0.0753, 0.2216], ["N", 0.1407, 0.9265, 0.9011], ["Si", 0.8094, 0.321, 0.6471], ["N", 0.8487, 0.635, 0.6823], ["N", 0.4931, 0.3965, 0.1132], ["N", 0.7131, 0.4013, 0.7254], ["N", 0.948, 0.0421, 0.8569], ["N", 0.5006, 0.7543, 0.2616], ["Al", 0.2789, 0.7693, 0.4171], ["N", 0.1753, 0.0291, 0.5436], ["Si", 0.5999, 0.6694, 0.9313], ["N", 0.5688, 0.1826, 0.4136], ["Al", 0.8411, 0.6272, 0.5292], ["Si", 0.4498, 0.8585, 0.0055], ["N", 0.5435, 0.242, 0.6467], ["Al", 0.9448, 0.0404, 0.39], ["Al", 0.2719, 0.9576, 0.8202], ["Si", 0.0044, 0.7164, 0.4221], ["N", 0.0035, 0.6008, 0.5085], ["N", 0.4189, 0.6312, 0.695], ["Al", 0.6093, 0.6559, 0.2255], ["Al", 0.4454, 0.0947, 0.4142], ["N", 0.6485, 0.8678, 0.4569], ["N", 0.3082, 0.2431, 0.9973], ["N", 0.2356, 0.1114, 0.7841], ["N", 0.7856, 0.5192, 0.2348], ["Al", 0.7719, 0.8376, 0.3718], ["N", 0.4172, 0.0388, 0.5744], ["N", 0.9346, 0.0489, 0.118], ["Si", 0.8702, 0.1676, 0.8393], ["Al", 0.3057, 0.473, 0.4259], ["N", 0.244, 0.0204, 0.1166], ["Al", 0.1055, 0.0847, 0.8816], ["N", 0.5184, 0.7825, 0.9048], ["N", 0.7369, 0.7513, 0.2503], ["N", 0.7413, 0.5274, 0.4649], ["Al", 0.605, 0.1404, 0.9366], ["N", 0.0617, 0.8524, 0.1431], ["N", 0.8261, 0.1879, 0.7098], ["Al", 0.3501, 0.086, 0.0167], ["Si", 0.2864, 0.6371, 0.0209], ["Si", 0.4158, 0.4762, 0.2068], ["Al", 0.0076, 0.892, 0.8206], ["Al", 0.0046, 0.6668, 0.738], ["N", 0.6572, 0.674, 0.0627], ["N", 0.9079, 0.3156, 0.1033], ["Al", 0.1005, 0.0974, 0.1534], ["N", 0.4139, 0.3964, 0.7594], ["N", 0.4972, 0.1283, 0.0728], ["N", 0.9342, 0.3974, 0.373], ["N", 0.273, 0.841, 0.2796], ["Al", 0.834, 0.7116, 0.976], ["Si", 0.0007, 0.2954, 0.9981], ["N", 0.3009, 0.1187, 0.3526], ["N", 0.9941, 0.6887, 0.2823], ["N", 0.388, 0.9622, 0.9221], ["Si", 0.927, 0.906, 0.1546], ["N", 0.7116, 0.4005, 0.0582], ["N", 0.7708, 0.1446, 0.9524], ["N", 0.6684, 0.0574, 0.5937], ["N", 0.1215, 0.8033, 0.4485], ["Al", 0.5936, 0.4688, 0.4171], ["Si", 0.8044, 0.1111, 0.5916], ["Al", 0.4275, 0.3485, 0.6083], ["N", 0.4584, 0.4673, 0.5053], ["Al", 0.0497, 0.5368, 0.9847], ["N", 0.4814, 0.9979, 0.2897], ["Si", 0.6244, 0.195, 0.5391], ["Al", 0.5185, 0.8535, 0.3726], ["Al", 0.2456, 0.2674, 0.3112], ["N", 0.4119, 0.8066, 0.4895], ["N", 0.1615, 0.6391, 0.6955], ["Al", 0.2808, 0.276, 0.776], ["Al", 0.4204, 0.6264, 0.5437], ["Al", 0.7101, 0.2107, 0.3454], ["Si", 0.1845, 0.2802, 0.0593], ["N", 0.1533, 0.3635, 0.7465], ["N", 0.8781, 0.1674, 0.3202], ["N", 0.8952, 0.0225, 0.5315], ["Al", 0.6369, 0.4255, 0.1983], ["Al", 0.748, 0.5442, 0.758], ["Si", 0.8043, 0.7524, 0.7589], ["Si", 0.4252, 0.5363, 0.8033], ["N", 0.579, 0.0529, 0.8221], ["N", 0.2905, 0.8626, 0.6908], ["Si", 0.8017, 0.4465, 0.3582], ["N", 0.303, 0.5875, 0.8789], ["Si", 0.4115, 0.8931, 0.6034], ["N", 0.0895, 0.1767, 0.0048], ["Al", 0.6828, 0.8201, 0.1168], ["N", 0.9188, 0.6067, 0.0661], ["N", 0.1069, 0.3943, 0.0119], ["Al", 0.294, 0.7071, 0.7411], ["N", 0.3045, 0.2536, 0.6112], ["Al", 0.1685, 0.308, 0.5696], ["N", 0.0199, 0.5235, 0.8302], ["Al", 0.3673, 0.7367, 0.1984], ["N", 0.1682, 0.4439, 0.5075], ["Al", 0.1444, 0.8869, 0.5891], ["N", 0.8781, 0.7741, 0.469], ["N", 0.7615, 0.243, 0.5256], ["N", 0.9204, 0.7657, 0.8516], ["Si", 0.5599, 0.0392, 0.169], ["N", 0.9434, 0.3821, 0.6364], ["N", 0.0873, 0.0251, 0.319], ["N", 0.1452, 0.6456, 0.0336], ["Si", 0.17, 0.0958, 0.4193]]}, "structure_after_r2scan": {"lattice_angstrom": [[11.736, -0.06, 0.084], [-0.06, 11.921, -0.037], [0.084, -0.037, 12.009]], "sites_fractional": [["N", 0.1363, 0.2457, 0.2042], ["N", 0.858, 0.9416, 0.2832], ["Al", 0.5811, 0.4284, 0.984], ["N", 0.0239, 0.8437, 0.6735], ["Al", 0.9001, 0.8783, 0.5877], ["N", 0.3276, 0.7851, 0.0491], ["Al", 0.0039, 0.2726, 0.3164], ["Al", 0.1785, 0.5181, 0.7909], ["Al", 0.4545, 0.2725, 0.0406], ["N", 0.3256, 0.3978, 0.2946], ["Al", 0.1176, 0.8691, 0.2969], ["N", 0.9477, 0.2903, 0.8637], ["Al", 0.1581, 0.5933, 0.5464], ["N", 0.767, 0.8588, 0.6758], ["Al", 0.857, 0.0145, 0.9854], ["Al", 0.3229, 0.9909, 0.252], ["N", 0.8265, 0.865, 0.0493], ["N", 0.5343, 0.8831, 0.6725], ["N", 0.1201, 0.2325, 0.4307], ["Si", 0.0099, 0.3865, 0.7691], ["N", 0.2872, 0.623, 0.4576], ["Al", 0.8478, 0.4617, 0.1063], ["Si", 0.6556, 0.9064, 0.5936], ["N", 0.5651, 0.9169, 0.087], ["Al", 0.1934, 0.8852, 0.0439], ["Al", 0.5712, 0.3323, 0.7717], ["N", 0.541, 0.5421, 0.8895], ["Al", 0.8516, 0.6516, 0.2264], ["Al", 0.005, 0.4441, 0.498], ["N", 0.5577, 0.2881, 0.917], ["Al", 0.5306, 0.9138, 0.8219], ["N", 0.5399, 0.5252, 0.2777], ["Al", 0.7681, 0.2581, 0.0613], ["N", 0.6951, 0.1162, 0.1947], ["N", 0.7262, 0.6692, 0.8548], ["N", 0.6854, 0.3581, 0.3281], ["Al", 0.0501, 0.694, 0.1386], ["Al", 0.5368, 0.0821, 0.6815], ["Al", 0.2815, 0.1026, 0.6261], ["N", 0.3524, 0.5883, 0.1383], ["Si", 0.8316, 0.0752, 0.2213], ["N", 0.1417, 0.9284, 0.9018], ["Si", 0.8104, 0.3197, 0.6502], ["N", 0.8495, 0.6359, 0.6818], ["N", 0.4936, 0.3978, 0.114], ["N", 0.714, 0.4, 0.729], ["N", 0.949, 0.0425, 0.8574], ["N", 0.4957, 0.7544, 0.2656], ["Al", 0.2797, 0.768, 0.4144], ["N", 0.1756, 0.0285, 0.5436], ["Si", 0.5991, 0.6694, 0.9323], ["N", 0.5708, 0.1807, 0.4154], ["Al", 0.8401, 0.6267, 0.5297], ["Si", 0.4515, 0.8597, 0.0045], ["N", 0.5444, 0.2423, 0.6459], ["Al", 0.9405, 0.0387, 0.3887], ["Al", 0.2743, 0.9605, 0.8206], ["Si", 0.0047, 0.7155, 0.4219], ["N", 0.0029, 0.5999, 0.5053], ["N", 0.4201, 0.6303, 0.6925], ["Al", 0.6032, 0.6576, 0.225], ["Al", 0.4453, 0.0936, 0.4147], ["N", 0.6483, 0.868, 0.4574], ["N", 0.3092, 0.2406, 0.01], ["N", 0.2384, 0.1148, 0.7843], ["N", 0.7904, 0.5161, 0.2355], ["Al", 0.7714, 0.8347, 0.3711], ["N", 0.4183, 0.0394, 0.5741], ["N", 0.935, 0.0478, 0.1179], ["Si", 0.8707, 0.1665, 0.8395], ["Al", 0.3059, 0.4724, 0.4262], ["N", 0.2437, 0.0186, 0.1184], ["Al", 0.1069, 0.0869, 0.884], ["N", 0.5221, 0.785, 0.9037], ["N", 0.7352, 0.75, 0.2489], ["N", 0.7407, 0.5271, 0.4637], ["Al", 0.604, 0.141, 0.9345], ["N", 0.0608, 0.852, 0.1425], ["N", 0.8295, 0.1863, 0.7109], ["Al", 0.3504, 0.0858, 0.0203], ["Si", 0.2881, 0.6378, 0.0198], ["Si", 0.4145, 0.4767, 0.2067], ["Al", 0.009, 0.8941, 0.819], ["Al", 0.0052, 0.669, 0.7387], ["N", 0.6503, 0.6732, 0.0645], ["N", 0.9066, 0.3147, 0.1026], ["Al", 0.0997, 0.0966, 0.1545], ["N", 0.414, 0.3958, 0.7574], ["N", 0.4999, 0.1279, 0.0722], ["N", 0.9355, 0.3954, 0.3747], ["N", 0.271, 0.8401, 0.2787], ["Al", 0.837, 0.712, 0.9747], ["Si", 0.0005, 0.2954, 0.9975], ["N", 0.3004, 0.1175, 0.3524], ["N", 0.9951, 0.6916, 0.2822], ["N", 0.3903, 0.9631, 0.9228], ["Si", 0.9254, 0.9052, 0.153], ["N", 0.7123, 0.4029, 0.0564], ["N", 0.7704, 0.1442, 0.953], ["N", 0.6695, 0.0573, 0.5925], ["N", 0.1218, 0.8031, 0.4489], ["Al", 0.5928, 0.4688, 0.4148], ["Si", 0.807, 0.1118, 0.5921], ["Al", 0.4302, 0.3487, 0.6053], ["N", 0.4572, 0.4674, 0.5041], ["Al", 0.0512, 0.5362, 0.9848], ["N", 0.4821, 0.998, 0.2893], ["Si", 0.6274, 0.1943, 0.5388], ["Al", 0.5175, 0.8546, 0.3733], ["Al", 0.2448, 0.2657, 0.3125], ["N", 0.4098, 0.8094, 0.4897], ["N", 0.1607, 0.6395, 0.694], ["Al", 0.2819, 0.2788, 0.7669], ["Al", 0.4203, 0.626, 0.5424], ["Al", 0.7072, 0.2107, 0.3393], ["Si", 0.1833, 0.2808, 0.0647], ["N", 0.1543, 0.3662, 0.7436], ["N", 0.8759, 0.1661, 0.321], ["N", 0.8968, 0.0214, 0.5311], ["Al", 0.6384, 0.4282, 0.1976], ["Al", 0.7534, 0.5417, 0.7615], ["Si", 0.8045, 0.7523, 0.7596], ["Si", 0.4255, 0.5366, 0.8012], ["N", 0.5808, 0.0547, 0.8191], ["N", 0.2899, 0.8637, 0.6921], ["Si", 0.8028, 0.4452, 0.358], ["N", 0.3022, 0.5894, 0.8762], ["Si", 0.4105, 0.8947, 0.603], ["N", 0.0892, 0.1775, 0.0071], ["Al", 0.6823, 0.8185, 0.1163], ["N", 0.9189, 0.6085, 0.0663], ["N", 0.1083, 0.3946, 0.0142], ["Al", 0.2951, 0.7084, 0.7399], ["N", 0.3045, 0.2535, 0.607], ["Al", 0.1678, 0.3086, 0.5681], ["N", 0.0188, 0.5234, 0.8322], ["Al", 0.3651, 0.7373, 0.197], ["N", 0.1671, 0.4439, 0.5078], ["Al", 0.1461, 0.8862, 0.5887], ["N", 0.8769, 0.7733, 0.4688], ["N", 0.7656, 0.2436, 0.5296], ["N", 0.9222, 0.7669, 0.8507], ["Si", 0.5602, 0.0391, 0.1678], ["N", 0.9444, 0.3832, 0.6388], ["N", 0.0852, 0.0224, 0.3213], ["N", 0.1459, 0.6464, 0.0333], ["Si", 0.1682, 0.0939, 0.4208]]}, "run_times": ["r²SCAN and HSE06 on the channel's crystal in our DFT code (4 atoms): 11 s on 16 vCPUs (Intel Xeon).", "melt and quench of the insulator on the channel with PET-MAD, 10 runs (321 atoms): 716 to 3,220 s each on 16 vCPUs (AMD EPYC, Intel Xeon).", "r²SCAN relaxation of the stack in our DFT code, 10 runs (411 atoms): 316 to 1,146 s each on 16 vCPUs (Intel Xeon).", "melt, quench and vibrations of the glass with PET-MAD, on its energy's gradient, 6 runs (147 atoms): 5,078 to 6,105 s each on 4 vCPUs (AMD EPYC).", "r²SCAN relaxation of the glass in our DFT code, 6 runs (147 atoms): 90 to 313 s each on 16 vCPUs (AMD EPYC, Intel Xeon).", "levels of the glass in our DFT code, once with HSE06 and twice with dielectric-dependent PBE0, 6 runs (147 atoms): 158 to 411 s each on 16 vCPUs (AMD EPYC, Intel Xeon)."]}